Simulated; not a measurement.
{"formula": "TlOs(SO4)2", "space_group": "C2/m", "property": "effective masses", "method": {"name": "r²SCAN without spin–orbit coupling or phonons, as the bare bands' conductivity masses, averaged over each edge's carriers at 300 K", "program": "The DFT code and BoltzTraP2 26.3.1"}, "notes": ["A carrier's mass is the harmonic mean over directions.", "The distance to the next band is the least at one k-point, among the states within 0.1 eV of the edge.", "The masses are averaged over magnetic domains.", "Spin–orbit coupling on its heavy atoms can change the masses markedly.", "The moments are held in their order, which a real crystal may have lost at 300 K. Another order, even of nearly the same energy, can halve or double a heavy mass.", "Values are capped at 50 mₑ. A heavier mass is only rough, and the interpolation's noise can make it far too light.", "The remaining notes are on the crystal's structure and ground state.", "The magnetic orders were compared without spin–orbit coupling, which is strong on Os, and can change which is lowest.", "r²SCAN can choose the wrong magnetic order, or give one to a crystal that really has none."], "caution": "Some of these results are doubtful; see the notes after them.", "structure": {"cell": {"a": 8.133, "b": 5.194, "c": 8.259, "beta": 95.51}, "sites": [["Tl", "2a", 0, 0, 0], ["Os", "2c", 0, 0, 0.5], ["S", "4i", 0.3796, 0, 0.6914], ["O", "4i", 0.255, 0, 0.5504], ["O", "4i", 0.3187, 0, 0.8503], ["O", "8j", 0.0092, 0.2683, 0.3204]], "relaxed_in": "r²SCAN", "starting_structure": "a calculated one from the Alexandria database"}, "values": {"electron_mass_mₑ": 38, "electron_masses_by_direction_mₑ": {"at 11° from c": 31, "along b": 35, "at 11° from the normal to the bc plane": "over 50"}, "electron_density_of_states_mass_mₑ": 17, "effective_density_of_conduction_states_at_300_K_per_cm3": 1.8e+21, "distance_to_the_next_conduction_band_of_its_spin_eV": 1.44, "hole_mass_mₑ": 11, "hole_masses_by_direction_mₑ": {"along a": 6.1, "along b": 8.7, "normal to the ab plane": "over 50"}, "hole_density_of_states_mass_mₑ": 8.5, "effective_density_of_valence_states_at_300_K_per_cm3": 6.2e+20, "distance_to_the_next_valence_band_of_its_spin_eV": 0.21}, "ground_state": {"method": "r²SCAN", "program": "dft", "energy_above_hull_meV_per_atom": 39, "magnetic_order": "antiferromagnetic"}, "notes_on_the_results": {"notes": ["Electrons: 30.6 mₑ at 11° from c, 35.4 along b and 56 at 11° from the normal to the bc plane, with a harmonic mean of 38.1. Their density-of-states mass, with all bands and valleys, is 17.2 mₑ. At the edge's own wavevector, the next band of its spin lies 1.49 eV higher. Among the states within 0.1 eV of the edge, that vertical distance falls to about 1.44 eV.", "Holes: 6.07 mₑ along a, 8.74 along b and 400 normal to the ab plane, with a harmonic mean of 10.7. Their density-of-states mass, with all bands and valleys, is 8.49 mₑ. At the edge's own wavevector, the next band of its spin lies 0.40 eV lower. Among the states within 0.1 eV of the edge, that vertical distance falls to about 0.21 eV.", "The gap of these bands, 0.84 eV, is well under HSE06's, 2.24, so their edges may be other states than the real ones, or have other shapes.", "The magnetic cell is twice as large as the crystal's primitive cell. That folds the bands, so the next band can be the same one, brought from another wavevector.", "The remaining notes are on the crystal's structure and ground state.", "Without a U, the gap in r²SCAN of a compound with moments on an open d shell can be several times too narrow."], "on_the_method": {"known_error": "We have no test on magnets or on bands as narrow as its electrons' and holes', whose masses depend strongly on the functional, and whose real carriers often hop as small polarons."}}, "run_times": {"this_property": ["r²SCAN single point with band energies, 5 runs (24 atoms, 128 k-points, spin-polarised): from 28 s (bands at 1 k-point) to 1.9 min (bands at 320 k-points) on 16 vCPUs (Intel Xeon), summing to 5.6 min.", "BoltzTraP2, band interpolation and Boltzmann transport (24 atoms, 8 bands, 101 irreducible k-points): 4 s on 4 vCPUs (AMD EPYC).", "Together these used 90 vCPU-minutes."]}}